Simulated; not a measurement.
{"formula": "Rb2Ce2MgS6", "space_group": "C2/m", "property": "spin–orbit splittings at the band edges", "method": {"name": "r²SCAN with spin–orbit coupling", "program": "dft", "known_error": "In our tests on 11 semiconductors with no atom heavier than tellurium, r²SCAN's split-off energies were typically 5% under the measured ones (in Carrier and Wei, arXiv:cond-mat/0403409), while its gaps are usually too narrow, and its spin splittings have had only one test against measurement (Sakano et al., arXiv:1205.3005)."}, "notes": ["The bands, and so the gap, were made self-consistent with spin–orbit coupling, with no atom moved.", "The crystal has an inversion, which with time reversal keeps every level twofold, so no band's spins are split.", "Coordinates of k are in the reciprocal axes of the conventional cell.", "The remaining notes are on the crystal's structure and ground state.", "r²SCAN leaves the 4f electron of trivalent Ce at the Fermi level, which can make an insulator a metal. A partly filled 4f shell has several states in r²SCAN, and a calculation can end in one that is up to 0.1 eV per atom above the lowest.", "The gap in r²SCAN+rVV10 is typically 20 to 30% too narrow, by our tests."], "caution": "The crystal's structure or ground state is in some doubt; see the notes after the results.", "structure": {"cell": {"a": 6.907, "b": 11.95, "c": 8.047, "beta": 106.32}, "sites": [["Rb", "4g", 0, 0.1646, 0], ["Ce", "4h", 0, 0.3339, 0.5], ["Mg", "2c", 0, 0, 0.5], ["S", "4i", 0.2634, 0, 0.3162], ["S", "8j", 0.226, 0.1659, 0.6867]], "relaxed_in": "r²SCAN+rVV10", "starting_structure": "a calculated one from the Alexandria database"}, "values": {"r²SCAN_gap_without_the_coupling_eV": 1.55, "r²SCAN_gap_with_the_coupling_eV": 1.48, "valence_top_at": "near k = (0.33, 0.38, 0.04)", "conduction_bottom_at": "near k = (0, 0.33, 0.5)", "valence_spin_splitting_meV": 0, "valence_spin_splitting_coefficient_α_eV_Å": 0, "conduction_spin_splitting_meV": 0, "conduction_spin_splitting_coefficient_α_eV_Å": 0}, "ground_state": {"method": "r²SCAN+rVV10", "program": "dft", "energy_above_hull_meV_per_atom": 61, "magnetic_order": "none"}, "notes_on_the_results": {"notes": ["Without the coupling, neither edge is a threefold level that lies clear of the other bands, so no split-off energy is given.", "The remaining notes are on the crystal's structure and ground state.", "Its Ce comes out tetravalent, with no moment, which is doubtful in a compound without N, O, F or Cl: in our tests Ce was trivalent in all 30 such compounds that had a gap and a measured structure, though most of their formulas ask for that. So the real crystal, if it exists, may have moments on Ce, and then a narrower gap or none, whatever the method's usual error."]}, "run_times": {"this_property": ["r²SCAN single point, 2 runs (11 atoms): 9 s (30 k-points) and 17 s (128 k-points) on 4 vCPUs (Intel Xeon).", "r²SCAN single point with band energies, 2 runs (11 atoms, 30 k-points): 8 s (bands at 77 k-points) and 8 s (bands at 60 k-points) on 16 vCPUs (Intel Xeon).", "r²SCAN+SOC single point with band energies (11 atoms, 30 k-points, with a search for the band edges over many further k-points): 14 s on 16 vCPUs (Intel Xeon).", "Together these used 9.7 vCPU-minutes."]}}